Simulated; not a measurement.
{"material": "amorphous Ta₀.₆B₀.₄O₂.₁ on GaN", "family": "amorphous insulators on GaN and silicon carbide", "design": {"channel": "GaN", "host": "Ta", "guest": "B", "share": 0.4, "nitrogen": 0}, "what": "one cell of amorphous Ta₀.₆B₀.₄O₂.₁", "formula": "Ta20B14O71", "method": "Quenched from the melt with the learned potential PET-MAD, which also gave the vibrations, and relaxed with its cell in r²SCAN (our DFT code). The gap with vibrations is from one snapshot, so its difference from the gap at rest is noisy. A gap is at Γ. It passes over one filled level for every 20 anions, and up to as many empty ones that are spread over fewer than ten atoms. The optical permittivity is from r²SCAN in VASP.", "check_against_measurements": {"summary": "Barriers for holes were compared with 18 photoemission values from three groups, mostly of simple oxides on GaN. A change of insulator within one group's values was 0.63 eV off, against 1.03 eV for predicting no change, but among the metal oxides alone it was hardly better than predicting no change. Barriers for electrons failed the same check (1.6 eV off, no better than no change), and oxynitrides, the interface's own dipole and the other properties are unchecked.", "properties": {"barrier for holes": {"bar": "missed, with an error in a change of 0.63 eV, where 0.5 was allowed and predicting no change gives 1.03", "least_change_taken_as_resolved": "0.65 eV"}}, "failed": {"barrier for electrons": "an error in a change of 1.63 eV, against a bar of 0.50 and 1.60 for predicting no change"}}, "known_limit": "Against 12 measured cases on GaN and SiC, ten of this method's conduction edges were within about 0.8 eV, as often high as low. MgO's was about 3 eV too low, and that of an oxide of Al and Ti 1.5 eV too high. So a change in the barrier for electrons between insulators was no better than predicting none.", "caveats": ["By our own rule, a cell is partly crystallised if its cations' strongest Bragg peak is over half a perfect crystal's. Glassy ones have 0.15 to 0.4 of it, and some lie between.", "The hybrid's gaps of these glasses can miss those of real films by about 2 eV either way. Silica's is 9.9 eV against a measured 8.9 (Afanas'ev and Stesmans, 2000), and MgO's barriers on GaN are 2.3 eV for holes and 0.1 for electrons, against a measured 1.2 and 2.8 (Supardan and colleagues, 2019)."], "quench_ps": 13.8, "partly_crystallised": false, "density_g_cm3": 4.899, "optical_permittivity_zz": 3.096, "gap_ev": {"r2scan": 4.229, "hse06": 5.318, "dielectric_dependent_pbe0": 6.785, "dielectric_dependent_pbe0_with_vibrations": 6.525}, "cations": {"B": {"anions_around": 2.929, "median_bond_angstrom": 1.366}, "Ta": {"anions_around": 5.3, "median_bond_angstrom": 1.93}}, "largest_force_left_ev_angstrom": 0.063, "structure_from_learned_potential": {"lattice_angstrom": [[11.826, 0.0, 0.0], [0.0, 11.826, 0.0], [0.0, 0.0, 11.826]], "sites_fractional": [["Ta", 0.6709, 0.4226, 0.8048], ["O", 0.6839, 0.2184, 0.1225], ["Ta", 0.0251, 0.6267, 0.6351], ["Ta", 0.1447, 0.925, 0.5636], ["B", 0.8359, 0.7184, 0.7182], ["O", 0.683, 0.6393, 0.0241], ["O", 0.2697, 0.9064, 0.998], ["Ta", 0.7163, 0.8951, 0.8698], ["O", 0.6593, 0.0144, 0.2005], ["O", 0.5773, 0.7044, 0.5223], ["Ta", 0.0835, 0.662, 0.1316], ["O", 0.6929, 0.8218, 0.2495], ["O", 0.8452, 0.3501, 0.3386], ["O", 0.2398, 0.977, 0.3204], ["O", 0.3, 0.8866, 0.5451], ["O", 0.0249, 0.2682, 0.9376], ["O", 0.9534, 0.4876, 0.68], ["B", 0.4464, 0.8445, 0.2945], ["O", 0.7904, 0.5938, 0.2077], ["O", 0.1972, 0.3745, 0.955], ["O", 0.989, 0.1821, 0.2937], ["Ta", 0.5556, 0.3141, 0.0841], ["O", 0.8521, 0.9519, 0.3762], ["B", 0.8844, 0.3956, 0.6618], ["B", 0.2364, 0.2781, 0.7229], ["O", 0.3391, 0.2981, 0.7738], ["Ta", 0.3046, 0.6804, 0.7625], ["O", 0.6004, 0.8275, 0.9461], ["O", 0.7944, 0.5021, 0.8867], ["O", 0.2402, 0.2363, 0.615], ["O", 0.0795, 0.7713, 0.9995], ["O", 0.6473, 0.492, 0.6463], ["O", 0.5346, 0.9156, 0.3238], ["O", 0.8718, 0.1193, 0.4805], ["B", 0.085, 0.1867, 0.2306], ["O", 0.5771, 0.5566, 0.8354], ["O", 0.6028, 0.4148, 0.2088], ["Ta", 0.748, 0.4535, 0.2605], ["B", 0.1219, 0.3133, 0.8937], ["O", 0.6283, 0.3836, 0.9647], ["O", 0.0387, 0.6065, 0.2779], ["O", 0.8639, 0.8834, 0.9317], ["B", 0.5649, 0.9897, 0.684], ["B", 0.1785, 0.2044, 0.5244], ["O", 0.7076, 0.0386, 0.9585], ["Ta", 0.4371, 0.8012, 0.533], ["O", 0.4681, 0.2126, 0.2021], ["O", 0.9706, 0.5818, 0.0401], ["B", 0.9167, 0.0174, 0.4447], ["O", 0.3322, 0.0667, 0.1312], ["O", 0.8661, 0.9588, 0.1471], ["O", 0.4363, 0.7324, 0.8332], ["O", 0.9076, 0.7271, 0.3719], ["Ta", 0.8175, 0.5453, 0.0363], ["Ta", 0.2145, 0.9645, 0.8591], ["O", 0.0145, 0.5928, 0.4761], ["O", 0.9495, 0.7752, 0.1565], ["O", 0.406, 0.3845, 0.0658], ["O", 0.3743, 0.6825, 0.6169], ["O", 0.8927, 0.3425, 0.5598], ["Ta", 0.9939, 0.8995, 0.0319], ["O", 0.0954, 0.9686, 0.1389], ["O", 0.4302, 0.6039, 0.0302], ["O", 0.1874, 0.168, 0.2833], ["Ta", 0.3046, 0.487, 0.0037], ["B", 0.2122, 0.0813, 0.3558], ["O", 0.1374, 0.2921, 0.7792], ["O", 0.5693, 0.2984, 0.7749], ["O", 0.9035, 0.1599, 0.0522], ["O", 0.8019, 0.3578, 0.7328], ["O", 0.5025, 0.0815, 0.7122], ["Ta", 0.849, 0.8357, 0.2672], ["O", 0.3019, 0.551, 0.8566], ["B", 0.6279, 0.9217, 0.2556], ["B", 0.9878, 0.6416, 0.3754], ["O", 0.8178, 0.6715, 0.6087], ["B", 0.0031, 0.2178, 0.0392], ["O", 0.3996, 0.8486, 0.1922], ["Ta", 0.2495, 0.9135, 0.1606], ["O", 0.0219, 0.9853, 0.4751], ["O", 0.1878, 0.7695, 0.1949], ["O", 0.7124, 0.5239, 0.4109], ["Ta", 0.7647, 0.0873, 0.094], ["O", 0.0714, 0.9946, 0.9192], ["O", 0.3172, 0.0823, 0.8444], ["Ta", 0.9361, 0.2564, 0.4322], ["O", 0.2035, 0.5571, 0.1012], ["O", 0.2283, 0.8151, 0.7897], ["O", 0.167, 0.6032, 0.6894], ["O", 0.945, 0.7128, 0.7507], ["O", 0.525, 0.9135, 0.6059], ["O", 0.749, 0.7624, 0.7759], ["O", 0.495, 0.1979, 0.9675], ["B", 0.3995, 0.1398, 0.1665], ["O", 0.0907, 0.2645, 0.4826], ["O", 0.8135, 0.4074, 0.1139], ["Ta", 0.4524, 0.1931, 0.8175], ["O", 0.0854, 0.2211, 0.1207], ["O", 0.4082, 0.7745, 0.3789], ["O", 0.144, 0.9963, 0.6993], ["Ta", 0.5448, 0.6651, 0.9438], ["O", 0.2121, 0.1012, 0.4737], ["O", 0.0807, 0.7861, 0.5828], ["Ta", 0.6882, 0.5988, 0.5446], ["O", 0.6658, 0.9716, 0.7375]]}, "structure_after_r2scan": {"lattice_angstrom": [[12.033, -0.331, -0.405], [-0.331, 11.592, 0.159], [-0.405, 0.159, 11.948]], "sites_fractional": [["Ta", 0.6723, 0.4165, 0.8014], ["O", 0.6926, 0.2086, 0.1156], ["Ta", 0.0233, 0.6184, 0.6245], ["Ta", 0.1424, 0.9259, 0.5646], ["B", 0.8272, 0.7308, 0.6855], ["O", 0.7032, 0.6431, 0.011], ["O", 0.2707, 0.9281, 0.0196], ["Ta", 0.7278, 0.9038, 0.8491], ["O", 0.6682, 0.9937, 0.1906], ["O", 0.5378, 0.6867, 0.5324], ["Ta", 0.1059, 0.6625, 0.1284], ["O", 0.6978, 0.7954, 0.2333], ["O", 0.8315, 0.3637, 0.3557], ["O", 0.217, 0.9965, 0.3347], ["O", 0.2964, 0.8987, 0.559], ["O", 0.0274, 0.2602, 0.9436], ["O", 0.928, 0.4831, 0.6563], ["B", 0.4558, 0.8766, 0.3099], ["O", 0.8114, 0.6154, 0.2116], ["O", 0.2021, 0.3692, 0.9707], ["O", 0.9803, 0.2143, 0.2985], ["Ta", 0.568, 0.3035, 0.0803], ["O", 0.859, 0.9214, 0.3517], ["B", 0.8656, 0.3802, 0.6582], ["B", 0.2328, 0.2812, 0.7394], ["O", 0.3374, 0.2983, 0.791], ["Ta", 0.2977, 0.6701, 0.7644], ["O", 0.6133, 0.8265, 0.9177], ["O", 0.8029, 0.494, 0.8911], ["O", 0.2294, 0.2458, 0.6306], ["O", 0.0884, 0.7769, 0.9991], ["O", 0.6526, 0.4842, 0.6391], ["O", 0.5681, 0.8862, 0.3292], ["O", 0.8564, 0.0965, 0.4488], ["B", 0.0772, 0.2181, 0.2465], ["O", 0.5924, 0.556, 0.8212], ["O", 0.614, 0.4121, 0.2022], ["Ta", 0.7497, 0.47, 0.2665], ["B", 0.1245, 0.3084, 0.9052], ["O", 0.6316, 0.3793, 0.9605], ["O", 0.0684, 0.603, 0.2749], ["O", 0.8731, 0.888, 0.9155], ["B", 0.5612, 0.9955, 0.6854], ["B", 0.1608, 0.2083, 0.5438], ["O", 0.7181, 0.0367, 0.9512], ["Ta", 0.4195, 0.8028, 0.5434], ["O", 0.4875, 0.1977, 0.1995], ["O", 0.9868, 0.5732, 0.0443], ["B", 0.9089, 0.995, 0.4274], ["O", 0.295, 0.1158, 0.1439], ["O", 0.8627, 0.9337, 0.131], ["O", 0.4439, 0.7178, 0.8142], ["O", 0.9452, 0.7199, 0.3653], ["Ta", 0.8309, 0.5478, 0.034], ["Ta", 0.2111, 0.9531, 0.8708], ["O", 0.0356, 0.5752, 0.4703], ["O", 0.9678, 0.7665, 0.1468], ["O", 0.4197, 0.3765, 0.0646], ["O", 0.3351, 0.68, 0.6124], ["O", 0.8709, 0.306, 0.5723], ["Ta", 0.9952, 0.8986, 0.0298], ["O", 0.0898, 0.9831, 0.1374], ["O", 0.4546, 0.6008, 0.0191], ["O", 0.174, 0.1953, 0.3089], ["Ta", 0.3187, 0.4832, 0.0086], ["B", 0.1948, 0.0991, 0.3736], ["O", 0.1381, 0.291, 0.7928], ["O", 0.5612, 0.2953, 0.7724], ["O", 0.9101, 0.1543, 0.0638], ["O", 0.7933, 0.3476, 0.7378], ["O", 0.4916, 0.0723, 0.72], ["Ta", 0.8563, 0.7968, 0.2481], ["O", 0.308, 0.5359, 0.8578], ["B", 0.645, 0.8954, 0.2491], ["B", 0.0178, 0.6326, 0.3691], ["O", 0.7866, 0.6929, 0.5785], ["B", 0.0051, 0.2225, 0.0497], ["O", 0.4004, 0.9249, 0.2218], ["Ta", 0.242, 0.9418, 0.1762], ["O", 0.0085, 0.977, 0.4823], ["O", 0.2007, 0.7848, 0.2006], ["O", 0.6862, 0.5417, 0.3943], ["Ta", 0.7699, 0.075, 0.0926], ["O", 0.0754, 0.9952, 0.9181], ["O", 0.3126, 0.0739, 0.8409], ["Ta", 0.9176, 0.2481, 0.4381], ["O", 0.2282, 0.5712, 0.0947], ["O", 0.2357, 0.8006, 0.8151], ["O", 0.149, 0.5867, 0.7089], ["O", 0.9348, 0.7121, 0.7144], ["O", 0.5231, 0.9116, 0.6105], ["O", 0.7556, 0.7802, 0.7493], ["O", 0.4976, 0.1867, 0.967], ["B", 0.3915, 0.1557, 0.171], ["O", 0.0669, 0.2582, 0.5059], ["O", 0.8135, 0.4194, 0.1267], ["Ta", 0.4457, 0.1852, 0.8195], ["O", 0.081, 0.2492, 0.1365], ["O", 0.3978, 0.8119, 0.3886], ["O", 0.1388, 0.9773, 0.7048], ["Ta", 0.5611, 0.6616, 0.9266], ["O", 0.1955, 0.1088, 0.4917], ["O", 0.0918, 0.7736, 0.5768], ["Ta", 0.6603, 0.5996, 0.5337], ["O", 0.6704, 0.9962, 0.7268]]}, "run_times": ["r²SCAN and HSE06 on the channel's crystal in our DFT code (4 atoms): 11 s on 16 vCPUs (Intel Xeon).", "melt, quench and vibrations of the glass with PET-MAD, 6 runs (105 atoms): 1,685 to 2,879 s each on 4 vCPUs (AMD EPYC).", "r²SCAN relaxation of the glass in our DFT code, 6 runs (105 atoms): 260 to 585 s each on 16 vCPUs (AMD EPYC, Intel Xeon).", "levels of the glass in our DFT code, once with HSE06 and twice with dielectric-dependent PBE0, 6 runs (105 atoms): 234 to 442 s each on 16 vCPUs (AMD EPYC).", "melt and quench of the insulator on the channel with PET-MAD, 10 runs (289 atoms): 1,073 to 2,829 s each on 16 vCPUs (AMD EPYC).", "r²SCAN relaxation of the stack in our DFT code, 10 runs (379 atoms): 399 to 1,806 s each on 16 vCPUs (AMD EPYC, Intel Xeon)."]}